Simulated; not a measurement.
{"conductor": "Al3Sc (L12)", "boundary": "Σ5 (210)[001] symmetric tilt boundary", "disorientation_deg": 36.9, "guest": "S in place of Al", "series": ["The resistance that guests add to the Σ5 (210)[001] symmetric tilt boundary of Al3Sc (L12)", "The resistance that S adds to conductors' grain boundaries"], "method": "Landauer transmission at zero bias between two semi-infinite perfect crystals, from plane-wave PAW DFT in our DFT code, in r²SCAN, PBEsol and LAK (the meta-GGA of Lebeda, Aschebrock and Kümmel), all on one structure. The junction's potential comes from a slab of 106 atoms, with about 15 Å or more of each crystal, k-points that span 38 Å or more, a Gaussian smearing of 0.1 eV and no search for lower electronic states. Each crystal's potential comes from a bulk run of its own. The plane waves fade out smoothly around 330 eV in r²SCAN, 300 eV in PBEsol and 570 eV in LAK. The conductance per area, G, is averaged over the electrons' energies at 300 K, with the atoms at rest, and is summed over 954 inequivalent k-points in r²SCAN, which the program refined. With G₁ and G₂ the perfect crystals' ballistic conductances, the specific resistance is 1/G − (1/G₁ + 1/G₂)/2, a formula that takes the arriving electrons' directions to be randomised. 1 fΩ m² is 10⁻¹⁵ Ω m². Those sizes and methods are of the cell with 2.68 guests per nm². The clean boundary has the same cutoffs, in its own repeat.", "structure_found_by": "The clean boundary is flat, ordered and at 0 K. 1,721 trials on interatomic potentials, ranked by the learned potential PET-MAD, proposed its forms, at the crystal's own composition. r²SCAN relaxed the best in a periodic bicrystal, whose boundaries are about 13 Å apart, and this is the lowest that ended soundly, or the simplest that ties with it. It was then set between two perfect crystals at r²SCAN's lattice, which were held at the offset of that bicrystal's grains, and r²SCAN relaxed the 20 Å between them again, in a slab with about 7 Å or more of each. At 0.89 guests per nm², a learned potential proposed the guest's sites, r²SCAN relaxed 7 of them, and the lowest sound one was taken. Each denser cell starts from that site in a smaller repeat, with no new search, so it needn't be the lowest form at its coverage, and whether it would form wasn't calculated. Every cell was relaxed as a bicrystal with guests at one of its two boundaries, whose grains could part and slide, and then between perfect crystals as the clean one was. The guests are an ordered array, and not a random one. The dilute guest had no moment over 0.1 μB, so no cell has spin.", "tests": "On 15 ordered grain boundaries in 11 conductors, 25 Å of each crystal in the slab changed the resistance by at most 0.5%. Relaxing a region about 10 Å thicker around each of those boundaries changed its resistance by at most 2%. As a second code, SIESTA with TBtrans repeated 200 of our smaller ordered boundaries in PBEsol, on the same structures and by the same formula. Of those, 95 had a guest, and 183 were drawn at random. It gave no result on 2 more. Our DFT code's whole resistance differed from SIESTA's by a median 1.3%, and by at most 20%. In seven null tests, in which the guest was the host's own atom in a shaken supercell, the resistance came within 1.5% of the clean boundary's, and our margin for a real change is twice that. Without the refined run, what the guests add in the main method moved by a median 0.2% of the clean boundary's resistance, and by at most 3%, in 51 cells of 19 cases. A null test at copper's coherent twin was then 3.6% off, so without that run the margin is 7% at a boundary that reflects under a tenth.", "lab_check": "We found no usable measurement of what a known amount of an impurity adds to a boundary's resistance. On elemental metals' clean boundaries this method missed its lab check, as in earlier studies, since real polycrystals resisted up to several times as much.", "the_dilute_site": {"about": "In r²SCAN, PBEsol and RPBE, on r²SCAN's structures, scaled to each method's lattice, at a fixed length and at 0 K. A negative energy favours the boundary over the guest's lowest such site in the bulk. In 20 tests, twice the area moved such an energy by about 0.04 eV on average (3 to 6% of the mean size), and by 0.2 eV at most. The lab check above isn't of these energies.", "sort": "in place of Al", "distance_from_the_boundary's_plane_A": 1.05, "segregation_energy_eV": {"r²SCAN": -1.39, "PBEsol": -1.22, "RPBE": -1.21}}, "by_coverage": [{"guests_per_nm2": 0.89, "guests'_spacing_along_their_rows_and_between_those_A": [9.1, 12.3], "doubts": ["Some of these results are doubtful; see the notes after them."], "results": {"r²SCAN": {"specific_resistance_fOhm_m2": 1.75, "conductance_per_fOhm_m2": 0.2866, "perfect_crystal's_ballistic_conductance_per_fOhm_m2": 0.576, "percent_of_channels_reflected": 50.2, "program's_estimate_of_the_k_sum's_error_in_the_conductance_percent": 1.0}, "PBEsol": {"specific_resistance_fOhm_m2": 1.68, "conductance_per_fOhm_m2": 0.2933, "perfect_crystal's_ballistic_conductance_per_fOhm_m2": 0.578, "percent_of_channels_reflected": 49.3, "program's_estimate_of_the_k_sum's_error_in_the_conductance_percent": 0.9}, "LAK": {"specific_resistance_fOhm_m2": 1.79, "conductance_per_fOhm_m2": 0.2836, "perfect_crystal's_ballistic_conductance_per_fOhm_m2": 0.574, "percent_of_channels_reflected": 50.6, "program's_estimate_of_the_k_sum's_error_in_the_conductance_percent": 0.9}}, "clean_boundary's_specific_resistance_fOhm_m2": {"r²SCAN": 1.54, "PBEsol": 1.48, "LAK": 1.56}, "added_resistance_fOhm_m2": {"r²SCAN": 0.22, "PBEsol": 0.2, "LAK": 0.22}, "added_as_percent_of_the_clean": {"r²SCAN": 14, "PBEsol": 14, "LAK": 14}, "agreement": "All 3 methods with a value have it raise the resistance, by 14%.", "in_r²SCAN": {"guest's_neighbours_within_1.25_times_its_shortest_bonds_A": {"Al": [2.26, 2.69, 3.04], "Sc": [2.69, 2.69, 2.71, 2.71]}, "widening_over_the_clean_boundary_A": -0.01, "grains'_slide_from_the_start_A": 0.07, "largest_change_in_a_distance_under_3.5_A_from_the_start_A": 0.04, "guest's_Bader_charge_e": "left out, as the program doubted its basins"}, "notes_on_the_results": {"doubts": ["In r²SCAN and PBEsol and LAK this cell or the clean one lacks the second, refined self-consistent run, so their difference is less sure."]}}, {"guests_per_nm2": 2.68, "guests'_spacing_along_their_rows_and_between_those_A": [4.1, 9.1], "doubts": ["Some of these results are doubtful; see the notes after them."], "results": {"r²SCAN": {"specific_resistance_fOhm_m2": 2.06, "conductance_per_fOhm_m2": 0.2635, "perfect_crystal's_ballistic_conductance_per_fOhm_m2": 0.576, "percent_of_channels_reflected": 54.3, "program's_estimate_of_the_k_sum's_error_in_the_conductance_percent": 0.7}, "PBEsol": {"specific_resistance_fOhm_m2": 1.96, "conductance_per_fOhm_m2": 0.2711, "perfect_crystal's_ballistic_conductance_per_fOhm_m2": 0.579, "percent_of_channels_reflected": 53.2, "program's_estimate_of_the_k_sum's_error_in_the_conductance_percent": 0.7}, "LAK": {"specific_resistance_fOhm_m2": 2.11, "conductance_per_fOhm_m2": 0.2596, "perfect_crystal's_ballistic_conductance_per_fOhm_m2": 0.575, "percent_of_channels_reflected": 54.8, "program's_estimate_of_the_k_sum's_error_in_the_conductance_percent": 0.7}}, "clean_boundary's_specific_resistance_fOhm_m2": {"r²SCAN": 1.54, "PBEsol": 1.48, "LAK": 1.56}, "added_resistance_fOhm_m2": {"r²SCAN": 0.52, "PBEsol": 0.48, "LAK": 0.55}, "added_as_percent_of_the_clean": {"r²SCAN": 34, "PBEsol": 33, "LAK": 35}, "agreement": "All 3 methods with a value have it raise the resistance, by 33% to 35%.", "in_r²SCAN": {"guest's_neighbours_within_1.25_times_its_shortest_bonds_A": {"Al": [2.27, 2.5], "Sc": [2.72, 2.72, 2.73, 2.73]}, "widening_over_the_clean_boundary_A": 0.04, "grains'_slide_from_the_start_A": 0.39, "largest_change_in_a_distance_under_3.5_A_from_the_start_A": 0.27, "guest's_Bader_charge_e": -1.79}, "notes_on_the_results": {"doubts": ["From its start at the searched site the grains slid by 0.4 Å, and neighbours' distances changed by up to 0.3 Å. So the boundary has changed its form, and the added resistance includes that.", "In r²SCAN and PBEsol and LAK this cell or the clean one lacks the second, refined self-consistent run, so their difference is less sure."]}}], "the_boundary": {"about": "In r²SCAN, for the clean boundary in the periodic bicrystal. A bond joins unlike atoms within 3.61 Å. An atom is disturbed if its neighbours lie, as a root mean square, over a tenth of the shortest bond from their places in either grain.", "lattice_constants_A": [4.087, 4.087, 4.087], "energy_J_m2": 0.9, "excess_volume_A3_per_A2": 0.41, "repeat's_area_A2": 37.3, "the_boundary's_plane_is": "a glide plane", "disturbed_atoms_per_nm2": 26.8, "net_bonds_missing_per_nm2": 0.0, "shortest_distances_A": {"bicrystal": {"Al–Al": 2.56, "Al–Sc": 2.85, "Sc–Sc": 4.0}, "bulk": {"Al–Al": 2.89, "Al–Sc": 2.89, "Sc–Sc": 4.09}}}, "structure_at_2.68_guests_per_nm2": {"guest's_place_among_the_atoms_between_counted_from_0": 18, "repeat_in_the_plane_A": [[4.0866, 0.0, 0.0], [0.0, 9.1379, 0.0]], "lower_crystal": {"fills_the_heights_below_A": 3.418, "vectors_A": [[4.0866, 0.0, 0.0], [0.0, 9.1379, 0.0], [0.0, -3.6552, 1.8276]], "atoms_A": [["Sc", 0.0, 1.401, 4.788], ["Al", 2.043, -0.426, 5.702], ["Al", 2.043, 2.315, 6.616], ["Al", 0.0, 0.488, 7.53]]}, "atoms_between_A": [["Al", 0.0, 7.795, 3.881], ["Al", 2.043, 3.228, 3.885], ["Al", 2.043, 5.971, 4.801], ["Sc", 0.0, 1.4, 4.794], ["Al", 0.0, 4.147, 5.72], ["Al", 2.043, 8.711, 5.711], ["Al", 2.043, 2.302, 6.629], ["Sc", 0.0, 6.876, 6.632], ["Al", 0.0, 0.482, 7.541], ["Al", 2.043, 5.059, 7.564], ["Sc", 0.0, 3.224, 8.442], ["Al", 2.043, 7.797, 8.463], ["Al", 2.043, 1.396, 9.344], ["Al", 0.0, 5.95, 9.403], ["Al", 2.043, 4.03, 10.353], ["Sc", 0.0, 8.717, 10.363], ["Al", 2.043, 6.65, 10.997], ["Al", 0.0, 2.321, 11.196], ["S", 2.043, 8.867, 12.156], ["Sc", 0.0, 5.034, 12.38], ["Al", 2.043, 2.748, 12.882], ["Al", 2.043, 7.105, 13.594], ["Sc", 0.0, 0.45, 13.824], ["Al", 2.043, 4.692, 14.523], ["Al", 0.0, 6.537, 15.192], ["Al", 2.043, 1.899, 15.363], ["Al", 2.043, 8.362, 16.036], ["Sc", 0.0, 3.765, 16.209], ["Al", 0.0, 0.976, 16.966], ["Al", 2.043, 5.604, 17.107], ["Sc", 0.0, 7.409, 17.981], ["Al", 2.043, 2.842, 18.001], ["Al", 2.043, 0.1, 18.866], ["Al", 0.0, 4.672, 18.912], ["Sc", 0.0, 1.914, 19.786], ["Al", 2.043, 6.518, 19.818], ["Al", 0.0, 8.335, 20.715], ["Al", 2.043, 3.751, 20.733], ["Al", 2.043, 1.01, 21.63], ["Sc", 0.0, 5.593, 21.642], ["Al", 0.0, 2.839, 22.549], ["Al", 2.043, 7.419, 22.544]], "upper_crystal": {"fills_the_heights_above_A": 23.013, "vectors_A": [[-4.0866, 0.0, 0.0], [0.0, -9.1379, 0.0], [0.0, 3.6552, 1.8276]], "atoms_A": [["Sc", 4.087, 7.412, 17.987], ["Al", 2.043, 9.24, 18.901], ["Al", 2.043, 6.498, 19.815], ["Al", 4.087, 8.326, 20.729]]}}, "run_times": ["r²SCAN relaxation between two leads, in our DFT code (74 atoms): 8 s on one H200.", "r²SCAN relaxation of a bicrystal and its third vector, in our DFT code (168 atoms): 231 s on 32 vCPUs (Intel Xeon).", "r²SCAN relaxation of a bicrystal and its third vector, in our DFT code (168 atoms): 9 s on one H200.", "r²SCAN relaxation between two leads, in our DFT code (222 atoms): 19 s on one H100.", "r²SCAN transmission in our DFT code, 2 runs (106 to 318 atoms): 82 to 300 s each on one H100.", "PBEsol transmission in our DFT code, 2 runs (106 to 318 atoms): 79 to 293 s each on one H100.", "LAK transmission in our DFT code, 2 runs (106 to 318 atoms): 105 to 504 s each on one H100.", "r²SCAN transmission in our DFT code (106 atoms): 943 s on 32 vCPUs (Intel Xeon).", "PBEsol transmission in our DFT code (106 atoms): 257 s on 32 vCPUs (AMD EPYC).", "LAK transmission in our DFT code (106 atoms): 768 s on 32 vCPUs (AMD EPYC).", "r²SCAN relaxation of a bicrystal and its third vector, in our DFT code, 2 runs (56 atoms): 24 to 31 s each on 16 vCPUs (AMD EPYC).", "r²SCAN relaxation between two leads, in our DFT code (74 atoms): 475 s on 32 vCPUs (Intel Xeon)."]}